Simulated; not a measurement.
{"formula": "LaY2Al2", "space_group": "P4/mbm", "property": "optical response and colour of a metal", "method": {"name": "r²SCAN", "program": "dft", "known_error": "In our tests on 21 metals, its reflectance near 633 nm missed the measured one by 4 percentage points in the median, but by 19 to 28 in copper, TiN and AuAl₂, and in an earlier test by 38 in VN."}, "notes": ["The spectrum is that of independent particles, without local fields or spin–orbit coupling. The free electrons' damping isn't calculated, but taken as 0.1 eV. The transitions between bands are smeared by 0.1 eV, and their lifetimes, which would smooth peaks and dips, are left out.", "A reflectance is a flat surface's at normal incidence, and the colour is that of its mirror reflection in daylight. They and ε are means over polarisations. The film is free-standing and has that mean ε, and the sunlight is AM1.5G. The sphere is far smaller than the wavelength, and a value for a range is a mean over photon energy.", "These are the figures of the magnetic order that is given, and can change much with that order. The plasma energy and colour can be far off if the moments are false. r²SCAN misplaces the f levels of La, so the transitions from or to them are unreliable.", "The lowest plasmon is taken as the first energy at which ε₁ rises through zero with an ε₂ under 2, or under 5 if that zero is sharp. The strongest peak of energy loss can lie far higher. Over 8 eV ε₁ often grazes zero, so the plasmon can be many eV wide, and another zero could have counted. Its energy hasn't been tested against measurement."], "caution": "The crystal's structure or ground state is in some doubt; see the notes after the results.", "structure": {"cell": {"a": 8.583, "c": 3.699}, "sites": [["La", "2a", 0, 0, 0], ["Y", "4h", 0.1798, 0.6798, 0.5], ["Al", "4g", 0.3873, 0.8873, 0]], "relaxed_in": "r²SCAN", "starting_structure": "a calculated one from the Alexandria database"}, "values": {"unscreened_plasma_energy_of_free_electrons_eV": 2.73, "least_unscreened_plasma_energy_over_polarisations_eV": 2.33, "polarisation_of_plasmon_and_onset": "along c", "lowest_plasmon_eV": 12.53, "interband_onset_eV": null, "reflectance_percent": {"450 nm": 48, "550 nm": 48, "633 nm": 51, "650 nm": 53}, "permittivity_at_633_nm": {"ε1": -3.1, "ε2": 12}, "interband_ε2": {"0.5 eV": 86, "0.75 eV": 54, "1 eV": 36, "1.25 eV": 26, "1.5 eV": 18, "2 eV": 12, "3 eV": 9.8, "5 eV": 7.0}, "plasmonic_quality_−ε1/ε2_at_633_nm": 0.25, "colour_CIELAB": {"L*": 75, "a*": 1, "b*": 0, "C*": 1}, "sunlight_absorbed_by_an_opaque_piece_percent": 41, "daylight_through_a_10_nm_film_percent": 34, "width_of_hyperbolic_range_eV": 0.0, "absorption_of_a_small_sphere_in_water_um2_per_um3": {"400 to 700 nm": 22, "700 to 1350 nm": 6.1}, "mean_interband_ε2_from_800_to_2500_nm": 40}, "ground_state": {"method": "r²SCAN", "program": "dft", "energy_above_hull_meV_per_atom": 71, "magnetic_order": "antiferromagnetic"}, "notes_on_the_results": {"notes": ["The free electrons' plasma energy is 2.73 eV (2.3 across c and 3.4 along c). The plasmon is given for light polarised along c, where the crystal conducts best. With the transitions between bands, the lowest plasmon lies at 12.53 eV, where that polarisation's ε₁ rises through zero and ε₂, with the free electrons' part, is 0.26.", "For light polarised along c, the ε₂ of the transitions between bands is already over 1 at 0.3 eV, the lowest energy that is looked at, so no onset is given. A clear window, in which it stays under 1 just above the plasmon, is looked for only where the plasmon lies under 5 eV.", "The absorption of a small sphere of it in water has no strong, clear peak between 0.5 and 5 eV, but rises to 75 μm² per μm³ by 5 eV. The sphere's plasmon needs ε₁ near −3.5 and a small ε₂.", "From 2.18 eV to 2.49 eV, ε₁ is negative for one polarisation and positive for another, and that is the widest of several such stretches. But to count as hyperbolic it has to be larger in size than ε₂ in both, and no such range is 0.05 eV wide. Within that stretch it comes nearest at 2.36 eV, where ε is 0.68 + 12i across c and −5.1 + 14i along c.", "The remaining notes are on the crystal's structure and ground state.", "DFT often gives a metal weak moments that the real one lacks, so this one's may not be real."]}, "run_times": {"this_property": ["r²SCAN single point with independent-particle optics (10 atoms, 350 k-points, 175-point k-mesh for the optics, 161 bands, k·p interpolation between the k-points, spin-polarised): 54 s on 16 vCPUs (AMD EPYC)."]}}